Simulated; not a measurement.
{"formula": "Rh2O3", "space_group": "R-3c", "property": "the gap, split-off energies, and Rashba and valley splittings of an insulator", "method": {"name": "a study of the band edges with spin–orbit coupling, starting from the crystal as relaxed in r²SCAN", "program": "dft", "settings": {"functional": "r2SCAN"}, "run_in": "r²SCAN with spin–orbit coupling", "as_run": ["The DFT code calculated the crystal again in r²SCAN with spin–orbit coupling, self-consistently and with no atom moved."], "in_general": "The DFT code finds the band edges self-consistently with spin–orbit coupling, on the ground state's structure. A Rashba or other linear coefficient is half the slope at which the spins' branches part, from where time reversal joins them. In r²SCAN, split-off energies lie typically 5% under the measurements in Carrier and Wei (arXiv:cond-mat/0403409). One giant Rashba splitting matches Sakano's photoemission (arXiv:1205.3005). The gaps are too narrow. The DFT code gives the levels and spins. Our own scripts take their differences and slopes, and take the crystal field out of a split-off energy by Hopfield's model."}, "notes": ["The DFT code calculated the crystal again in r²SCAN with spin–orbit coupling, self-consistently and with no atom moved.", "The crystal has an inversion, which with time reversal keeps every level twofold, so no band's spins are split."], "structure": {"cell": {"a": 5.139, "c": 13.879}, "sites": [["Rh", "12c", 0, 0, 0.151], ["O", "18e", 0.2998, 0, 0.25]], "relaxed_in": "r²SCAN", "starting_structure": "a calculated one from the Materials Project"}, "values": {"band_gap_with_spin–orbit_coupling_in_r²SCAN_in_eV": 0.98, "split-off_energy_of_the_valence_edge_in_r²SCAN_in_eV": null, "spin_splitting_at_the_valence_edge_in_r²SCAN_in_meV": 0, "linear_coefficient_of_the_valence_edge's_spin_splitting_in_r²SCAN_in_eV_Å": 0, "share_of_Rashba's_pattern_in_the_valence_edge's_spins_in_r²SCAN_in_%": 0, "share_of_the_valence_edge's_spins_on_one_axis_in_r²SCAN_in_%": null, "overall_share_of_the_valence_edge's_spins_on_one_axis_in_r²SCAN_in_%": null, "split-off_energy_of_the_conduction_edge_in_r²SCAN_in_eV": null, "spin_splitting_at_the_conduction_edge_in_r²SCAN_in_meV": 0, "linear_coefficient_of_the_conduction_edge's_spin_splitting_in_r²SCAN_in_eV_Å": 0, "share_of_Rashba's_pattern_in_the_conduction_edge's_spins_in_r²SCAN_in_%": 0, "share_of_the_conduction_edge's_spins_on_one_axis_in_r²SCAN_in_%": null, "overall_share_of_the_conduction_edge's_spins_on_one_axis_in_r²SCAN_in_%": null, "valley_splitting_of_the_valence_edge_in_r²SCAN_in_meV": 0}, "notes_on_the_results": {"notes": ["Band gap with the coupling: 0.98 eV, indirect, from Γ to the zone-boundary point k = (0, 0.5, 1), against 0.98 eV without it. Here k is in the reciprocal axes of the conventional cell.", "Without the coupling, neither edge is a threefold level that lies clear of the other bands, so no split-off energy is given."]}, "run_times": {"this_calculation": ["r²SCAN+SOC single point with band energies (10 atoms, 162 k-points, with a search for the band edges over many further k-points): 34 s on 16 vCPUs (AMD EPYC)."]}}